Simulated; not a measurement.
{"formula": "Ag2CdSiS4", "space_group": "Pmn2_1", "property": "elastic stiffness", "method": {"name": "r²SCAN, from the stresses under strains of about 1% with the atoms relaxed, at 0 K", "program": "dft", "known_error": "In our tests of r²SCAN on semiconductors and insulators without moments, the bulk modulus was typically 6% from the measured one (167 crystals), and the shear modulus 4%, mostly too high (57)."}, "notes": ["The constants are the independent ones, in Voigt's notation, with x along a and y in the plane of a and b.", "The first three moduli are a polycrystal's, as Hill's means of Reuss's and Voigt's bounds, and they give the sound speeds and the Debye temperature. The hydrostatic bulk modulus is a single crystal's, in the limit of zero pressure. The minimum conductivity is Cahill's estimate of what vibrations alone would carry in the same solid fully disordered, at high temperature, and isn't the crystal's.", "An elastically stable crystal can still have unstable vibrations.", "The remaining notes are on the crystal's structure and ground state.", "r²SCAN puts Cu's and Ag's filled d levels too high, so such a compound's gap is typically 0.6 to 1.1 eV too narrow, and can close."], "structure": {"cell": {"a": 7.648, "b": 7.045, "c": 6.606}, "sites": [["Ag", "4b", 0.2397, 0.173, 0], ["Cd", "2a", 0, 0.3633, 0.4814], ["Si", "2a", 0, 0.6766, 0.9834], ["S", "2a", 0, 0.3945, 0.8679], ["S", "2a", 0, 0.6815, 0.3057], ["S", "4b", 0.2263, 0.8279, 0.88]], "relaxed_in": "r²SCAN", "starting_structure": "a calculated one from the Materials Cloud three-dimensional crystals database, as copied in the data set Massive Atomic Diversity"}, "values": {"bulk_modulus_GPa": 60.8, "shear_modulus_GPa": 16.2, "young_modulus_GPa": 44.7, "poisson_ratio": 0.38, "elastically_stable": true, "elastic_constants_GPa": {"C11": 78.4, "C12": 49.2, "C13": 41.4, "C22": 83.0, "C23": 52.5, "C33": 104, "C44": 13.4, "C55": 15.6, "C66": 13.8}, "density_g_per_cm3": 4.52, "hydrostatic_bulk_modulus_GPa": 60.3, "bulk_modulus_bounds_GPa": [60.3, 61.3], "shear_modulus_bounds_GPa": [15.7, 16.7], "universal_anisotropy_index": 0.33, "bulk_over_shear_modulus": 3.75, "young_moduli_along_x_y_z_GPa": [47.7, 43.6, 68.6], "linear_compressibilities_along_x_y_z_per_TPa": [7.41, 5.05, 4.11], "longitudinal_sound_speed_km_per_s": 4.27, "transverse_sound_speed_km_per_s": 1.89, "mean_sound_speed_km_per_s": 2.14, "debye_temperature_K": 226, "minimum_lattice_thermal_conductivity_W_per_m_K": 0.57}, "ground_state": {"method": "r²SCAN", "program": "dft", "energy_above_hull_meV_per_atom": 0, "magnetic_order": "none"}, "run_times": {"this_property": ["r²SCAN relaxation in a fixed cell for the elastic constants, 7 runs (16 atoms, 54 k-points): from 18 s (2 steps) to 3.0 min (6 steps) on 16 vCPUs, summing to 8.1 min."]}}